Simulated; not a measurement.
{"formula": "Ba6AgTe2I3", "space_group": "C2/m", "property": "magnetic ground state among collinear orders", "method": {"name": "r²SCAN+rVV10", "program": "dft", "known_error": "On metals with no moment on V to Ni or in an f shell in our tests, it told rightly whether a magnet has a net moment or is an antiferromagnet in 4 of 7, gave moments to 7 of 18 that have no magnetic order, and made weak magnets' moments several times too large. Its competing phases and elements may have used any of our builds. Put on one zero, their energies agreed within 0.13 meV per atom in nine of ten, but about one magnetic run in fifty ended in another state."}, "notes": ["The moments are spins alone, and a site's is that within a sphere whose radius is about 0.4 of its atom's shortest bond.", "A label such as Ba1 counts that element's sites, in the structure's order.", "The values with spin–orbit coupling rest on a further run, with no atom moved and the spins started along c. All the others leave it out.", "r²SCAN+rVV10 can give a metal moments that are too large, or that the real one lacks, and can choose the wrong order."], "caution": "Some of these results are doubtful; see the notes after them.", "structure": {"cell": {"a": 8.617, "b": 14.889, "c": 8.512, "beta": 109.64}, "sites": [["Ag", "2a", 0, 0, 0], ["Ba", "4i", 0.244, 0, 0.7675], ["Ba", "8j", 0.2358, 0.161, 0.2256], ["Te", "4g", 0, 0.3348, 0], ["I", "2d", 0, 0.5, 0.5], ["I", "4h", 0, 0.1754, 0.5]], "relaxed_in": "r²SCAN+rVV10", "starting_structure": "a calculated one from the Alexandria database"}, "values": {"magnetic_order": "antiferromagnetic", "kind_of_order_is_decided_in_this_method": true, "net_moment_μB_per_formula_unit": 0.0, "site_moments_μB": {"Ag": [0.21, -0.21], "Ba1": [0.1, -0.1], "Ba2": [0.1, -0.1]}, "with_spin_orbit": {"sizes_of_spin_moments_μB": {"Ag": 0.21}}, "without_it_on_the_same_k_points": {"sizes_of_spin_moments_μB": {"Ag": 0.21}}, "list_of_orders": [{"order": "the ground state's order (spins opposed in all of the Ag–Ag pairs at 8.54 Å and none at 8.59 Å)", "energy_meV_per_magnetic_atom": -26}, {"order": "spins opposed in none of the Ag–Ag pairs at 8.54 Å and half at 8.59 Å", "energy_meV_per_magnetic_atom": -23}, {"order": "spins opposed in none of the Ag–Ag pairs at 8.54 Å and all at 8.59 Å", "energy_meV_per_magnetic_atom": -23}, {"order": "spins opposed in all of the Ag–Ag pairs at 8.54 Å and half at 8.59 Å", "energy_meV_per_magnetic_atom": -15.0}, {"order": "parallel spins", "energy_meV_per_magnetic_atom": 0}]}, "ground_state": {"method": "r²SCAN+rVV10", "program": "dft", "energy_above_hull_meV_per_atom": 22}, "notes_on_the_results": {"notes": ["By their coarse meshes of k-points, the list's energies can be several meV off.", "Spins are opposed in all of the Ag–Ag pairs at 8.51 Å and in none at 8.60 Å. The spins form alternating (001) layers, 8.0 Å apart.", "This is the lowest state found from seven collinear starts. The list's distances and energies, per Ag, are from rougher runs with fewer k-points, on the structure relaxed from parallel spins. With the two compared states relaxed and with the full k-points, this state lies 35 meV per Ag below parallel spins. The list leaves out further states, from −13.8 up."]}}